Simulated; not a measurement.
{"formula": "TaP2NCl12", "space_group": "C2/c", "property": "refractive index and optical absorption", "method": {"name": "r²SCAN+rVV10 by independent particles, moved to HSE06's gap, without excitons, local fields, phonons or spin–orbit coupling", "program": "dft", "known_error": "In our tests on three crystals of molecules or rare-gas atoms the refractive index was 6 to 9% too high, partly because their relaxed cells are denser than the measured ones."}, "notes": ["The onsets rest on HSE06's gap, which is too narrow in such crystals, and leave out excitons, which lower a real edge and so take back much of that error, or reverse it. In our two tests, that gap lay 0.3 and 0.4 eV above the measured edge of absorption.", "The remaining notes are on the crystal's structure and ground state.", "In a crystal of molecules, the gap in r²SCAN+rVV10 was typically 35 to 45% narrower than by G₀W₀ in our tests."], "caution": "Some of these results are doubtful; see the notes after them.", "values": {"refractive_index_at_long_wavelengths": 1.85, "electronic_permittivity": 3.43, "refractive_index_at_589_nm": 1.9, "refractive_index_at_589_nm_by_polarisation": {"perpendicular to the bc plane": 1.89, "along b": 1.91, "along c": 1.91}, "birefringence_at_long_wavelengths": 0.023, "birefringence_at_589_nm": 0.026, "abbe_number": 22, "onset_of_direct_absorption_at_1_per_μm_eV": 4.33, "onset_above_band_gap_eV": 0.16, "onset_of_direct_absorption_at_10_per_μm_eV": 4.63, "direct_absorption_at_589_nm_per_μm": 0, "efficiency_of_an_ideal_solar_cell_0.5_μm_thick_by_direct_absorption_percent": 0.0}, "structure": {"cell": {"a": 13.353, "b": 8.493, "c": 14.904, "beta": 104.41}, "sites": [["Ta", "4a", 0, 0, 0], ["P", "8f", 0.1135, 0.4224, 0.2711], ["N", "4e", 0, 0.3637, 0.25], ["Cl", "8f", 0.0407, 0.2708, 0.5068], ["Cl", "8f", 0.0725, 0.0186, 0.1606], ["Cl", "8f", 0.1323, 0.3642, 0.8258], ["Cl", "8f", 0.1628, 0.061, 0.9728], ["Cl", "8f", 0.1679, 0.4286, 0.1598], ["Cl", "8f", 0.2046, 0.2794, 0.3575]], "relaxed_in": "r²SCAN+rVV10", "starting_structure": "a measured one from the Crystallography Open Database"}, "ground_state": {"method": "r²SCAN+rVV10", "program": "dft", "energy_above_hull_meV_per_atom": 0, "magnetic_order": "none"}, "notes_on_the_results": {"notes": ["Every transition is moved up by 0.89 eV, which makes the least direct gap 4.21 eV, as in HSE06. The band gap in HSE06 is 4.17 eV, and without phonons nothing is absorbed between the two.", "The transition across r²SCAN+rVV10's least direct gap, at Γ, is forbidden or nearly so: its Kane energy 2|p|²/m is under 0.01 eV. The first transition at that point whose mean Kane energy is 1 eV or more lies 0.50 eV higher.", "Some polarisation reaches 1 per μm at 4.32 eV, and at 4.42 eV all of them do, a spread of 0.10 eV. The first polarisation lies at 12° from c and the last along b, 90° apart.", "Up to 11 eV, the mean ε₂, smoothed by 0.1 eV, has peaks of 7.8 at 5.0 eV, 3.3 at 7.9 eV and 4.2 at 9.2 eV.", "Spin–orbit coupling, which is left out, narrows the least direct gap by 0.07 eV, and may move the onsets by as much."]}, "run_times": {"this_property": ["HSE06 single point with band energies (32 atoms, 9 k-points, bands at 6 k-points): 45 s on 32 vCPUs (Intel Xeon).", "r²SCAN+rVV10 single point with independent-particle optics (32 atoms, 24 k-points, 12-point k-mesh for the optics, 270 bands, k·p interpolation between the k-points): 35 s on 16 vCPUs (AMD EPYC).", "r²SCAN+rVV10 single point with independent-particle optics (32 atoms, 24 k-points, 1 k-point for the optics, 75 empty bands): 28 s on 16 vCPUs (AMD EPYC).", "Together these used 41 vCPU-minutes."]}}